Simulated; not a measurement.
{"formula": "Al2TiCl8", "space_group": "C2/c", "property": "effective masses", "method": {"name": "r²SCAN+U+rVV10 without spin–orbit coupling or phonons, as the bare bands' conductivity masses, averaged over each edge's carriers at 300 K", "program": "The DFT code and BoltzTraP2 26.3.1"}, "notes": ["A carrier's mass is the harmonic mean over directions.", "The distance to the next band is the least at one k-point, among the states within 0.1 eV of the edge.", "The moments are held in their order, which a real crystal may have lost at 300 K. Another order, even of nearly the same energy, can halve or double a heavy mass.", "Values are capped at 50 mₑ. A heavier mass is only rough, and the interpolation's noise can make it far too light.", "These masses can depend strongly on the U, and with the same U two codes differed by a quarter in one of our tests. Real carriers in such a crystal may hop as small polarons, which are left out.", "Coordinates of k are in the reciprocal axes of the conventional cell.", "The remaining notes are on the crystal's structure and ground state.", "In our tests on five chlorides and bromides, the gap in r²SCAN with a U was up to 1.5 eV too narrow.", "r²SCAN+U+rVV10 can choose the wrong magnetic order, or give one to a crystal that really has none."], "caution": "Some of these results are doubtful; see the notes after them.", "structure": {"cell": {"a": 17.004, "b": 7.495, "c": 11.8, "beta": 131.48}, "sites": [["Al", "8f", 0.0924, 0.2427, 0.0364], ["Ti", "4e", 0, 0.4875, 0.25], ["Cl", "8f", 0.0663, 0.2611, 0.6825], ["Cl", "8f", 0.0893, 0.2418, 0.2176], ["Cl", "8f", 0.1592, 0.4891, 0.0347], ["Cl", "8f", 0.1697, 0.0133, 0.0525]], "relaxed_in": "r²SCAN+U+rVV10 (U = 1.4 eV on Ti)", "starting_structure": "a measured one from the Crystallography Open Database"}, "values": {"electron_mass_mₑ": 39, "electron_masses_by_direction_mₑ": {"along b": 19, "along a": 45, "normal to the ab plane": "over 50"}, "electron_density_of_states_mass_mₑ": 13, "effective_density_of_conduction_states_at_300_K_per_cm3": 1.1e+21, "conduction_bottom_at": "Γ", "distance_to_the_next_conduction_band_of_its_spin_eV": 0.84, "hole_mass_mₑ": 35, "hole_masses_by_direction_mₑ": {"along b": 12, "at 18° from the normal to the ab plane": "over 50", "at 18° from a": "over 50"}, "hole_density_of_states_mass_mₑ": 17, "effective_density_of_valence_states_at_300_K_per_cm3": 1.7e+21, "valence_top_at": "zone-boundary point k = (0.5, 0.5, −0.5)", "distance_to_the_next_valence_band_of_its_spin_eV": 0.01}, "ground_state": {"method": "r²SCAN+U+rVV10", "program": "dft", "energy_above_hull_meV_per_atom": 21, "magnetic_order": "antiferromagnetic"}, "notes_on_the_results": {"notes": ["Electrons, whose edge lies at Γ: 19.0 mₑ along b, 44.7 along a and 800 normal to the ab plane, with a harmonic mean of 39.3. Their density-of-states mass, with all bands and valleys, is 12.7 mₑ. At the edge's own wavevector, the next band of its spin lies 0.84 eV higher. Among the states within 0.1 eV of the edge, that vertical distance is no smaller.", "Holes, whose edge lies at the zone-boundary point k = (0.5, 0.5, −0.5): 12.2 mₑ along b, 430 at 18° from the normal to the ab plane and 1900 at 18° from a, with a harmonic mean of 35.5. Their density-of-states mass, with all bands and valleys, is 16.5 mₑ. At the edge's own wavevector, the next band of its spin lies 0.09 eV lower. Among the states within 0.1 eV of the edge, that vertical distance falls to about 0.01 eV."], "on_the_method": {"known_error": "We have no test on magnets or on bands as narrow as its electrons' and holes', whose masses depend strongly on the functional and the U, and whose real carriers often hop as small polarons."}}, "run_times": {"this_property": ["r²SCAN+U+rVV10 single point with band energies, 4 runs (22 atoms, 75 k-points, spin-polarised): from 44 s (bands at 32 k-points) to 3.9 min (bands at 320 k-points) on 16 vCPUs (AMD EPYC), summing to 8.9 min.", "BoltzTraP2, band interpolation and Boltzmann transport (22 atoms, 6 bands, 32 irreducible k-points): 3 s on 4 vCPUs (Intel Xeon).", "Together these used 2.4 vCPU-hours."]}}